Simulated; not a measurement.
{"formula": "ThRhSn", "space_group": "P-62m", "property": "electron–phonon coupling and superconductivity", "method": {"name": "Harmonic phonons and their coupling to the electrons by linear response in r²SCAN, without spin–orbit coupling, and then the isotropic Eliashberg equations, with an assumed μ* of 0.13, the conventional value (arXiv:cond-mat/9604124), which we take at the phonons' root mean square energy", "program": "dft", "known_error": "In our tests on 39 superconductors it gave 0.3 to 5.5 times the measured transition temperature, and typically 1.3 times, on 20 its λ was typically 1.5 times the value inferred from experiment, and a few metals that hardly superconduct, or don't, got transitions of up to 12 K."}, "notes": ["The mesh of phonons stands for a supercell 12 Å wide. The electrons' smearing of 0.4 eV, with which the phonons were calculated, can hide a weak charge-density wave. For the sums over the Fermi surface, the phonons and their coupling were interpolated onto a much denser mesh.", "Spin–orbit coupling is left out, which may matter with Th.", "A transition temperature of zero means that none was found down to 0.1 K."], "caution": "Some of these results are doubtful; see the notes after them.", "structure": {"cell": {"a": 7.548, "c": 4.117}, "sites": [["Th", "3f", 0.4134, 0, 0], ["Rh", "1a", 0, 0, 0], ["Rh", "2d", "1/3", "2/3", 0.5], ["Sn", "3g", 0.7507, 0, 0.5]], "relaxed_in": "r²SCAN", "starting_structure": "a calculated one from the Materials Project"}, "values": {"electron_phonon_coupling_lambda": 0.2, "lambda_by_the_element_that_moves": {"Th": 0.1, "Rh": 0.06, "Sn": 0.04}, "three_lowest_branches_share_of_lambda_percent": 32, "most_strongly_coupled_share_of_the_zone_that_gives_half_of_lambda_percent": 26, "superconducting_temperature_K": 0.0, "superconducting_temperature_at_other_mu_star_K": {"0.10": 0, "0.16": 0}, "superconducting_temperature_anisotropic_K": 0.0, "sommerfeld_coefficient_with_phonon_enhancement_mJ_per_K2_per_mol_of_formula_units": 1.9, "states_of_both_spins_at_fermi_level_per_eV_per_atom": 0.23, "plasma_energy_eV": 2.1, "root_mean_square_fermi_speed_1e6_m_per_s": 0.42, "coupling_weighted_logarithmic_mean_phonon_energy_meV": 9.6, "coupling_weighted_root_mean_square_phonon_energy_meV": 11, "lambda_times_mean_square_phonon_energy_meV2": 24, "phonon_energy_below_which_half_of_lambda_lies_meV": 9.4, "highest_phonon_energy_meV": 26}, "ground_state": {"method": "r²SCAN", "program": "dft", "energy_above_hull_meV_per_atom": 0, "magnetic_order": "none"}, "notes_on_the_results": {"notes": ["With an eighth of the points on the mesh for the Fermi surface, λ comes out 2% lower. The full mesh's density of states is within 3% of the converged one. The phonons' own mesh wasn't refined. At q = (0, 0, 0.5) and q = (0.5, 0, 0.5) in the reciprocal axes of the cell that is given, where a distortion would double the primitive cell, the phonons are merely interpolated, so an instability there could be missed."]}, "run_times": {"this_property": ["r²SCAN single point, 2 runs (9 atoms): 10 s (54 k-points) and 26 s (588 k-points) on 4 vCPUs (Intel Xeon).", "r²SCAN relaxation (9 atoms, 225 k-points, 2 steps): 16 s on 4 vCPUs (Intel Xeon).", "r²SCAN DFPT electron–phonon coupling with its ground state, Boltzmann resistivity and Eliashberg equations (9 atoms, 324 k-points, 12-point q-mesh, 6,144-point fine k- and q-mesh): 12 min on 60 vCPUs (Intel Xeon).", "Together these used 12 vCPU-hours."]}}